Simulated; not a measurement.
{"formula": "In2O(PO4)", "space_group": "P-1", "property": "Seebeck coefficient against doping and temperature", "of": {"carriers": "electrons"}, "method": {"name": "Boltzmann equation at a constant relaxation time, on HSE06's bands with spin–orbit coupling, as our own script fitted them to its levels and r²SCAN's", "program": "The DFT code and BoltzTraP2 26.3.1"}, "notes": ["BoltzTraP2 interpolated the bands from 517 k-points that symmetry leaves distinct, and misses further points near the edges by about 1 meV.", "Each mass is that of one parabolic band with as many electrons and the same conductivity or Seebeck coefficient.", "The values without an axis are for grains of all orientations side by side. In so low a symmetry the axes are the conductivity's principal ones, which are found anew at each doping and temperature.", "While one sign of carrier conducts, the coefficient depends on how the relaxation time changes with energy, and not on its length. The second set of values has scattering in proportion to the density of states, which in doped crystals missed measurements by more, nearly always falling short, and sometimes had the wrong sign.", "The highest power factor is sought among the dopings of 10¹⁷ to 10²¹ per cm³ that give the coefficient the carriers' own sign, and leave the Fermi level within 0.5 eV of the gap.", "Doping only moves the Fermi level in the static crystal's bands, which is crude at 10²¹ per cm³. Phonon drag and polarons are left out, and whether the crystal can be so doped or so heated isn't calculated.", "The remaining notes are on the crystal's structure and ground state.", "The gap in r²SCAN is typically 20 to 30% too narrow, by our tests."], "caution": "Some of these results are doubtful; see the notes after them.", "structure": {"cell": {"a": 5.259, "b": 6.368, "c": 6.832, "alpha": 107.64, "beta": 109.26, "gamma": 95.76}, "sites": [["In", "2i", 0.0693, 0.2878, 0.0127], ["In", "2i", 0.3332, 0.8689, 0.7297], ["P", "2i", 0.334, 0.3195, 0.6042], ["O", "2i", 0.1014, 0.3064, 0.3896], ["O", "2i", 0.2085, 0.1752, 0.7112], ["O", "2i", 0.2559, 0.9865, 0.0359], ["O", "2i", 0.4216, 0.7674, 0.4375], ["O", "2i", 0.4434, 0.5639, 0.7749]], "relaxed_in": "r²SCAN", "starting_structure": "a measured one from the Crystallography Open Database"}, "values": {"net_doping_per_cm3": [1e+18, 1e+19, 1e+20, 1e+21], "seebeck_coefficient_microvolt_per_K": {"300 K": [-483, -288, -118, -28], "600 K": [-578, -380, -194, -55], "900 K": [-632, -434, -242, -80]}, "seebeck_coefficient_with_scattering_by_density_of_states_microvolt_per_K": {"300 K": [-430, -238, -77, -20], "600 K": [-521, -324, -142, -37], "900 K": [-576, -379, -190, -54]}, "seebeck_coefficient_by_axis_microvolt_per_K": {"best conducting": {"300 K": [-484, -289, -119, -30], "600 K": [-580, -383, -196, -59], "900 K": [-636, -438, -246, -85]}, "second": {"300 K": [-481, -286, -115, -24], "600 K": [-573, -376, -189, -47], "900 K": [-624, -427, -234, -67]}, "third": {"300 K": [-480, -285, -115, -24], "600 K": [-573, -376, -188, -51], "900 K": [-625, -427, -234, -78]}}, "conductivity_over_relaxation_time_1e18_per_ohm_m_s": {"300 K": [0.043, 0.43, 4.1, 32], "600 K": [0.04, 0.4, 3.9, 32], "900 K": [0.038, 0.38, 3.7, 31]}, "conductivity_over_relaxation_time_by_axis_1e18_per_ohm_m_s": {"best conducting": {"300 K": [0.082, 0.81, 7.9, 66], "600 K": [0.077, 0.77, 7.5, 65], "900 K": [0.073, 0.73, 7.2, 63]}, "second": {"300 K": [0.04, 0.4, 3.8, 27], "600 K": [0.037, 0.36, 3.5, 26], "900 K": [0.033, 0.33, 3.2, 25]}, "third": {"300 K": [0.0078, 0.078, 0.73, 4.6], "600 K": [0.0071, 0.071, 0.68, 4.6], "900 K": [0.0065, 0.065, 0.62, 4.6]}}, "fermi_level_above_the_conduction_band_bottom_eV": {"300 K": [-0.08, -0.02, 0.07, 0.33], "600 K": [-0.22, -0.1, 0.04, 0.33], "900 K": [-0.38, -0.2, 0.0, 0.32]}, "conductivity_mass_in_electron_masses": {"300 K": [0.65, 0.65, 0.68, 0.87], "600 K": [0.7, 0.7, 0.72, 0.89], "900 K": [0.75, 0.75, 0.77, 0.91]}, "seebeck_mass_in_electron_masses": {"300 K": [0.92, 0.93, 0.95, 0.93], "600 K": [0.96, 0.96, 0.98, 0.94], "900 K": [0.97, 0.97, 0.98, 0.93]}, "highest_power_factor_over_relaxation_time_1e10_W_per_m_K2_s": {"300 K": 5.8, "600 K": 16, "900 K": 26}, "doping_at_that_power_factor_per_cm3": {"300 K": 8e+19, "600 K": 2e+20, "900 K": 3e+20}, "seebeck_coefficient_at_that_power_factor_microvolt_per_K": {"300 K": -129, "600 K": -138, "900 K": -152}, "gap_of_these_bands_eV": 3.35}, "ground_state": {"method": "r²SCAN", "program": "dft", "energy_above_hull_meV_per_atom": 0, "magnetic_order": "none"}, "notes_on_the_results": {"notes": ["The bands are r²SCAN's, corrected by a fit to HSE06's own levels at 49 k-points. Near the edges the fit misses a point that is left out of it by about 2 meV, on average.", "The bands have a gap of 3.35 eV, against a gap of 2.75 eV in r²SCAN with spin–orbit coupling.", "Within 0.3 eV of their bottom, the conduction bands have minima at the zone-boundary point k = (0, 0.5, 0) (one valley). Here k is in the reciprocal axes of the conventional cell. Valleys with a barrier of under 15 meV between them count as one."], "on_the_method": {"known_error": "In our only tests with gaps over 1 eV in r²SCAN, on three oxides and TiCoSb, whose gaps reach 2.2 eV, it fell short of all 14 measured coefficients, typically by a third."}}, "run_times": {"this_property": ["r²SCAN+SOC single point with band energies, 8 runs (16 atoms, 48 k-points): from 13 s (bands at 19 k-points) to 39 s (bands at 125 k-points) on 16 vCPUs (AMD EPYC), summing to 3.4 min.", "Gaussian-process model of a hybrid's correction to the bands, 3 runs: 1 to 2 s each on 4 vCPUs (AMD EPYC), summing to 4 s.", "HSE06+SOC single point with band energies, 3 runs (16 atoms, 36 k-points, light settings): from 2.4 min to 2.7 min (both of those: bands at 9 k-points) on 16 vCPUs (AMD EPYC), summing to 7.5 min.", "BoltzTraP2, band interpolation and Boltzmann transport (16 atoms, 3 bands, 517 irreducible k-points): 8 s on 4 vCPUs (AMD EPYC).", "BoltzTraP2, band interpolation and search for valleys (16 atoms, 3 bands, 517 irreducible k-points): 6 s on 4 vCPUs (AMD EPYC).", "Together these used 2.9 vCPU-hours."]}}